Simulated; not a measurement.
{"formula": "NbFe2B4", "space_group": "Immm", "property": "magnetocrystalline anisotropy and orbital moments", "method": {"name": "r²SCAN with spin–orbit coupling, in the projected form, by second variation, summed by tetrahedra", "program": "dft", "known_error": "On 20 ferromagnetic metals in our tests, given their measured structures and orders, it had the measured easy direction for 16 and the anisotropy constant within a factor of two for 10, but another order can reverse its sign. r²SCAN has no unique form for spins that can tilt. On 60 random magnets with small cells, in the DFT code but with smearing, older PAW data and coarser k-meshes, the spin–orbit part in its multicollinear form, which we trust less, differed from the projected form's by a median of 21%, and had the other sign for 6. In the projected form, second variation came within 10% of self-consistent runs for 56 of the 58 of those that had both."}, "notes": ["The anisotropy is for 0 K, and includes the dipolar energy. We haven't tested the orbital moments against measurements.", "The remaining notes are on the crystal's structure and ground state.", "r²SCAN puts the magnetic metals Cr, Fe and Co too low in energy beside many of their compounds, so one that has been made can seem unstable, most of all where that element is among its competing phases.", "r²SCAN can give a metal moments that are too large, or that the real one lacks, and can choose the wrong order."], "caution": "The crystal's structure or ground state is in some doubt; see the notes after the results.", "values": {"anisotropy_constant_MJ_per_m3": 0.55, "anisotropy_energy_meV_per_magnetic_atom": 0.1, "easy_axis": "[0 1 −0.08]", "hard_axis": "[0 1 0.78]", "direction_is_clear_of_the_k_point_error": true, "orbital_moments_μB": {"spins along [0 1 −0.08]": {"Fe": 0.052}, "spins along a": {"Fe": 0.038}}}, "structure": {"cell": {"a": 2.999, "b": 3.187, "c": 12.718}, "sites": [["Nb", "2a", 0, 0, 0], ["Fe", "4j", 0.5, 0, 0.1855], ["B", "4i", 0, 0, 0.4265], ["B", "4j", 0.5, 0, 0.3514]], "relaxed_in": "r²SCAN", "starting_structure": "a calculated one, made by putting other elements into a structure from the Materials Project or the Crystallography Open Database and relaxing it with the learned potential PET-OMat"}, "ground_state": {"method": "r²SCAN", "program": "dft", "energy_above_hull_meV_per_atom": 33, "magnetic_order": "antiferromagnetic"}, "notes_on_the_results": {"notes": ["In the calculated order, spins are opposed in half of the Fe–Fe pairs at 2.73 Å and in none at 3.00 Å. The real crystal's pattern can be another.", "Spin–orbit coupling is added to the collinear state by second variation. In r²SCAN the spin moments within atomic spheres are Fe ±2.01 μB.", "The easiest direction is [0 1 −0.08]. Spins along a cost 0.105 meV per magnetic atom more, and along [0 1 0.78], the hardest, 0.152. The barrier between the first two is K = 0.55 MJ/m³, to within about 0.03 from the k-points and how they are summed. The order has less symmetry than the crystal, and this is for the domain whose spins are reversed by the shortest step along [1 1 −1] and kept by that along [111].", "In meV per magnetic atom, the energy along a less that along [0 1 −0.08] is made of +0.120 from spin–orbit coupling in second variation with smearing, +0.009 from removing the smearing and −0.024 from the dipolar fields between the atoms (without a sample's shape). Half the change in each element's spin–orbit energy is Nb +0.024, Fe +0.096, B +0.000. That splits what two elements cause together equally between them, and would add up to the first part if second order were exact.", "Orbital moments are means over a site's atoms, projected on orthogonalised (Löwdin) atomic orbitals, in second variation, and positive where parallel to the atom's spin.", "The dipolar part is summed over the spin density of the run without spin–orbit coupling. It leaves out each atom's field on itself, taking an atom to be all the points that lie nearest to it. With touching spheres as the atoms, it would be −0.026 meV per magnetic atom, in place of −0.024.", "In its projected form, r²SCAN sees the spin density only along the direction that is being tested, so a tilt of the spins away from that direction has no exchange field.", "The finest k-mesh has 3,240 points. The directions' energies are summed on it by tetrahedra, which have no smearing but converge more slowly with the k-mesh. The density, the spin and orbital moments and the elements' shares have a Gaussian smearing of 0.1 eV. The PAW data and the cutoff, of 561 eV, are the defaults of the DFT code.", "The remaining notes are on the crystal's structure and ground state.", "In its magnetic order, a distortion shifts atoms by up to 0.01 Å, which is averaged out in the structure that is given."]}, "run_times": {"this_property": ["r²SCAN single point (14 atoms, 405 k-points, spin-polarised): 38 s on 4 vCPUs (Intel Xeon).", "NumPy and SciPy, dipolar sum over the spin density: 8 s on 4 vCPUs (Intel Xeon).", "r²SCAN single point with force-theorem magnetic anisotropy, continued from the converged state (14 atoms, 405 k-points, 3,240-point k-mesh for the non-self-consistent bands, spin-polarised): 9.6 min on 4 vCPUs (Intel Xeon).", "Together these used 42 vCPU-minutes."]}}